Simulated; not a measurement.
{"property": "capture of carriers at a defect's level", "host": "α-quartz SiO₂", "formula": "SiO2", "space_group": "P3_221", "defect": "a vacancy of O next to a vacancy of Si", "symbol": "v_O–v_Si", "level": "(+1/0)", "series": ["Capture at the levels of v_O–v_Si in α-quartz SiO₂", "Capture at the (+1/0) level of v_O in α-quartz SiO₂, alone and with a neighbouring defect", "Capture at the (+1/0) level of v_Si in α-quartz SiO₂, alone and with a neighbouring defect"], "method": "Every value is calculated by DFT, and not measured, in our plane-wave PAW DFT code. Each is under its method's name: the screened hybrid HSE06; DD-r²SCAN, which is r²SCAN with a share of 1/ε∞ = 0.417 of unscreened exact exchange; the middle-range hybrid HISS; or plain r²SCAN, whose gap is too narrow. The cell has 144 sites, on r²SCAN's lattice, with one mean-value k-point and smooth cutoffs centred on 510 eV (HSE06 and HISS) and 540 eV (DD-r²SCAN and r²SCAN). Each charge's start came from a search of many sites, shapes and spins in r²SCAN and HSE06, on an earlier build. HSE06 relaxed those starts. To find two states that a downhill path joins, one charge's structure is then given the other charge and relaxed. Each method relaxed both states at those spins, and followed each along the line through the minima, with closed shells kept unpolarised. Lower electronic states were searched for at both minima's structures, and not at the other points. The points take a looser SCF tolerance than the default, which moved a test's energy by under 0.2 meV. Where the carrier leaves its orbital on the defect, the difference of the two curves is extended as a straight line. Levels have Kumagai and Oba's correction (Phys. Rev. B 89, 195205), and count from that method's own band edges. The ions beyond the cell are added, as a second vibration that a point charge displaces, to the relaxation energies, Huang–Rhys factors, light, barriers and cross-sections. Cross-sections follow Alkauskas, Yan and Van de Walle (Phys. Rev. B 90, 075202), on each method's anharmonic curves. All take HSE06's electron–phonon coupling with the bands within 26 meV of the edge, uncorrected for the cell's charge, and a point charge's Sommerfeld factor at HSE06's harmonic mean mass. That analysis is by our own code. There is no spin–orbit coupling, dispersion term, vibrational entropy or narrowing of the gap by vibrations.", "lab_check": {"result": "This kind missed most of the marks that were set before it was compared with measurements. Only its levels passed. The figures are HSE06's, mostly for Si, Ge and GaN, and no gate oxide or silicon nitride was checked.", "levels": "Passed in HSE06 and DD-r²SCAN, and missed in the other two. 55 of 57 were found, and missed by 0.13 eV on average (10% of the gap), and by up to 0.67. DD-r²SCAN's missed by 0.13, HISS's by 0.18 and r²SCAN's by 0.28. Differences within a host missed by 0.14 eV, which is 90% of their mean size, though those over 0.2 eV had the right sign in 93% of pairs. The only three in oxides (Ga₂O₃ and ZnO) were all about 0.4 eV too shallow (34 to 71% of their depth). HSE06's gaps of GaN and AlN are 8% too narrow, and the other hybrids' 5 to 16% too wide. Oxides' gaps may be further off.", "relaxation_energies": "Missed. 20 were too large by 0.17 eV on average (53% of the measured mean), as an offset and not a factor, and the other hybrids' were larger still. In GaN about 0.07 eV of that comes from how the measured ones are defined. Changes within a host were good to 28%, and those over 0.1 eV had the right sign in 96% of pairs. Ten phonon energies were 37% too low, largely as they leave out the ions beyond the cell.", "light": "Missed. All 16 energies were too low, by 0.45 eV on average (17%; DD-r²SCAN's missed by 12% and HISS's by 11%) and by up to 1.3 in ZnO, though changes over 0.2 eV within a host all had the right sign. Ten widths in GaN were within 11% on average, but their order was unreliable.", "cross_sections": "Missed badly. 30 of 44 got a value. The 16 that release under three times their relaxation energy were off by a median factor of 10, and by up to 10⁵. The other 14 were off by a median factor of about 6,000, and by up to 10¹⁰ or more, nearly all too low, as were all 7 at attractive centres.", "barriers": "Missed. The cross-sections' own had a value for only 11, which missed by 0.02 eV on average, or as much as their size. Of the 16 classical barriers on the curves, 8 were under 0.1 eV, and the rest were 0.12 to 2.3 eV. So a high barrier or a small cross-section here doesn't show that the real capture is slow."}, "known_error": "A random sample, of 69 levels of 25 defects, was repeated in HSE06 in a cell about twice as large, at one k-point. In gaps over 2 eV the levels moved by 0.3% of the gap on average, the relaxation energies by 1.5% of their mean and the barriers by 5% of theirs. In narrower gaps those were 1.3%, 7% and 27%, the last mostly in a few cases. Cross-sections typically moved under twofold, but at worst by over 10⁵ (in Ge). By the later, fuller set of those repeats, about one in nine distances between the minima, and one in seven Huang–Rhys factors, moved by 10% or more. Searching 26 crossings in all coordinates changed their barriers by about 20% of their mean, and lowered 5 by over 0.1 eV. In a small cell, VASP's HSE06 repeated 172 sums of the two relaxation energies to 0.3% of their mean in the wider gaps, and to 0.5% in the narrower. In one more it ended in another electronic state, and was 55% higher. A barrier that rests on an extended curve is rough. Searching 61 defects again, with three times the random moves, found a lower state at 7 of their 183 stable charges (4%).", "definitions": "Q is the mass-weighted distance along the straight line from the higher charge's minimum (x = 0) to the lower's (x = 1). A charge's relaxation energy is its energy at the other's structure above its own minimum. Its phonon energy is from the cell's curvature along Q about that minimum, and its Huang–Rhys factor counts the phonons in its relaxation. A barrier on the curves is the least classical energy at which the two states meet, with the carrier at its band's edge. Tunnelling or a crossing off the line can make a real activation energy far lower, and a repulsive centre's field adds to it. Marcus's is (released − λ)²/4λ, for the mean relaxation energy λ, where the two are within twofold. A capture is inverted if it releases more than the final charge's relaxation energy. Light's energies are vertical ones, between the level and that band's edge. They're given where they lie in the gap and both charges keep the carrier on the defect, and don't show that it glows. A width is at half height, for a Gaussian. It takes one vibration along the line for all those in the cell, and so is narrower than they would give wherever soft and stiff ones both take part. A cross-section is for direct capture by many phonons alone, into one final structure, and is the coefficient over √(3kT/m), with the density-of-states mass. It leaves out capture through excited or hydrogen-like states, other vibrations, Auger capture and light, so a real one can be far larger. The carrier is taken to be in its band, though many oxides trap holes by themselves. A host's atom between the sites, with an empty site beside it, has sometimes just swung aside by about 1 Å, with its bonds whole. A small v is a vacancy.", "notes_with_values_in_HSE06_unless_they_name_another_method": ["Some of these results are doubtful; see the notes after them."], "band_gap_eV": {"HSE06": 7.82, "DD-r²SCAN": 10.58, "HISS": 8.97, "r²SCAN": 6.61}, "level_above_valence_band_eV": {"HSE06": 1.23, "DD-r²SCAN": 2.82, "HISS": 1.77, "r²SCAN": 0.43}, "distance_between_the_minima_u½Å": {"HSE06": 3.3, "DD-r²SCAN": 3.52, "HISS": 3.46, "r²SCAN": 3.09}, "longest_move_of_an_atom_Å": {"HSE06": 0.27, "DD-r²SCAN": 0.25, "HISS": 0.26, "r²SCAN": 0.28}, "part_of_each_relaxation_energy_from_ions_beyond_the_cell_eV": 0.33, "states": [{"charge": 1, "net_spin_μB": 1, "structure_in_HSE06": "One O lies between the sites, with 2 Si at 1.71 to 1.72 Å. One O lies between the sites, with 1 O at 1.31 Å and 1 Si at 1.90 Å. A 2-fold site of O is empty, 1.28 Å from the O and 2.94 Å from the O. A 2-fold site of O is empty, 1.70 Å from the O and 2.32 Å from the O. A 4-fold site of Si is empty, 1.58 Å from the O and 1.44 Å from the O. A 2-fold site of O is empty, 2.69 Å from the O and 1.25 Å from the O. Those two atoms are 2.93 Å apart.", "relaxation_is_a_rough_one_from_an_extended_curve_in": "HSE06 and r²SCAN", "relaxation_energy_eV": {"HSE06": 1.69, "DD-r²SCAN": 2.05, "HISS": 1.94, "r²SCAN": 1.25}, "phonon_energy_meV": {"HSE06": 33, "DD-r²SCAN": 33, "HISS": 33, "r²SCAN": 31}, "Huang_Rhys_factor": {"HSE06": 44.0, "DD-r²SCAN": 54.0, "HISS": 51.0, "r²SCAN": 33.0}}, {"charge": 0, "net_spin_μB": 0, "structure_in_HSE06": "One O lies between the sites, with 2 Si at 1.69 to 1.70 Å. One Si lies 0.70 Å from a 4-fold site of Si, with 4 O at 1.59 to 1.70 Å. A 2-fold site of O is empty, 1.32 Å from the O and 2.99 Å from the Si. A 2-fold site of O is empty, 1.77 Å from the O and 1.67 Å from the Si. A 4-fold site of Si is empty, 1.69 Å from the O and 2.83 Å from the Si. Those two atoms are 1.70 Å apart. Of the host's other atoms, these have drawn together: O–O from 2.65 to 1.45 Å.", "relaxation_energy_eV": {"HSE06": 2.11, "DD-r²SCAN": 2.31, "HISS": 2.25, "r²SCAN": 1.88}, "phonon_energy_meV": {"HSE06": 39, "DD-r²SCAN": 39, "HISS": 39, "r²SCAN": 38}, "Huang_Rhys_factor": {"HSE06": 48.0, "DD-r²SCAN": 54.0, "HISS": 52.0, "r²SCAN": 44.0}}], "electron_capture": {"reaction": "v_O–v_Si(+1) + e⁻ → v_O–v_Si(0)", "centre": "attractive", "energy_released_eV": {"HSE06": 6.59, "DD-r²SCAN": 7.76, "HISS": 7.2, "r²SCAN": 6.18}, "barrier_on_the_curves_eV": {"HSE06": "over 2.5", "DD-r²SCAN": "over 2.5", "HISS": "over 2.5"}, "Marcus's_barrier_eV": {"HSE06": "over 2.5", "DD-r²SCAN": "over 2.5", "HISS": "over 2.5", "r²SCAN": "over 2.5"}, "emitted_light_eV": {"HSE06": 4.48, "DD-r²SCAN": 5.46, "HISS": 4.95, "r²SCAN": 4.3}, "its_width_at_0_K_eV": {"HSE06": 0.76, "DD-r²SCAN": 0.78, "HISS": 0.77, "r²SCAN": 0.76}, "absorbed_light_that_frees_the_carrier_eV": {"DD-r²SCAN": 9.81}, "doubts_on_the_cross_section": "In HSE06 the capture releases over three times its relaxation energy, where one vibration gives far too little, and other routes usually take over. An attractive centre often captures much faster through its hydrogen-like states.", "direct_multiphonon_cross_section_at_300_K_cm²": {"HSE06": "under 1e-24", "DD-r²SCAN": "under 1e-24", "HISS": "under 1e-24", "r²SCAN": "under 1e-24"}, "in_HSE06": {"coupling_eV_per_u½Å": 0.0057, "coupling_taken_at": "v_O–v_Si(+1)", "Sommerfeld_factor_at_300_K": 25.0}}, "hole_capture": {"reaction": "v_O–v_Si(0) + h⁺ → v_O–v_Si(+1)", "centre": "neutral", "energy_released_eV": {"HSE06": 1.23, "DD-r²SCAN": 2.82, "HISS": 1.77, "r²SCAN": 0.43}, "barrier_rests_on_an_extended_curve_in": "HSE06, DD-r²SCAN and r²SCAN", "barrier_on_the_curves_eV": {"HSE06": 0.04, "DD-r²SCAN": 0.09, "HISS": 0.01}, "Marcus's_barrier_eV": {"HSE06": 0.06, "DD-r²SCAN": 0.05, "HISS": 0.01, "r²SCAN": 0.21}, "emitted_light_eV": {"DD-r²SCAN": 0.77}, "absorbed_light_that_frees_the_carrier_eV": {"HSE06": 3.34, "DD-r²SCAN": 5.12, "HISS": 4.03, "r²SCAN": 2.31}, "no_cross_section": "No usable electron–phonon coupling was obtained."}, "agreement_between_methods": {"the_level_lies": {"in the gap's lower half": "HSE06, DD-r²SCAN, HISS and r²SCAN"}, "the_lower_barrier_on_the_curves_is": {"the hole's": "HSE06, DD-r²SCAN, HISS and r²SCAN"}, "the_electron's_capture_is": {"inverted": "HSE06, DD-r²SCAN, HISS and r²SCAN"}, "the_hole's_capture_is": {"not inverted": "HSE06, HISS and r²SCAN", "inverted": "DD-r²SCAN"}, "range_of_λ_among_the_hybrids_as_percent_of_its_mean": 13}, "atoms_in_HSE06": {"orbital_that_takes_the_carrier": "By Löwdin's projections at x = 0.5 and one k-point, which can make like atoms differ, it has 44% on O1 (mostly p), 38% on O3 (mostly p), 6% on O7 (mostly p) and 5% on O9 (mostly p), and 1% on the half of the atoms that is furthest from the defect.", "bonds_and_near_distances_that_change_most_Å_from_+1_to_0": ["Si3–O1 1.904 → 1.694", "O3–Si4 1.894 → 1.696", "O1–O3 1.307 → 1.450", "O2–O3 3.286 → 3.197", "O2–O1 2.930 → 2.871", "Si4–O10 1.598 → 1.643", "Si3–O6 1.598 → 1.634", "Si3–O8 1.566 → 1.599"], "shortest_distances_between_a_vacancy's_neighbours_Å": ["O–O 1.31 → 1.45 (2.65 in the perfect crystal)", "O–O 2.93 → 2.87 (2.62 in the perfect crystal)", "O–O 3.29 → 3.20 (2.62 in the perfect crystal)"], "columns": "atom | place at x = 0, in Å from the defect's middle | move to x = 1, in Å | moments at x = 0 and 1, in μB | Bader charges likewise", "nearest_atoms": ["O1 | 0.38 1.52 -0.03 | -0.01 -0.19 -0.18 | 0.48 0.00 | -0.41 -0.81", "O2 | -0.24 -1.33 0.21 | -0.03 -0.10 0.03 | 0.01 0.00 | -1.65 -1.65", "O3 | -0.82 1.90 0.32 | -0.07 -0.20 0.07 | 0.42 0.00 | -0.47 -0.86", "Si1 | -0.89 -2.06 -1.19 | -0.01 -0.02 0.00 | 0.00 0.00 | 3.33 3.33", "Si2 | 0.69 -1.97 1.50 | -0.01 -0.04 0.02 | 0.00 0.00 | 3.33 3.33", "Si3 | 1.05 2.49 -1.52 | -0.12 -0.07 0.15 | 0.01 0.00 | 3.31 3.32", "O4 | -2.14 -1.46 -2.14 | -0.02 -0.01 0.00 | 0.00 0.00 | -1.66 -1.66", "O5 | 2.02 -1.32 2.32 | 0.01 -0.03 -0.01 | 0.00 0.00 | -1.66 -1.66", "O6 | 2.43 1.94 -2.11 | -0.08 0.04 0.06 | 0.00 0.00 | -1.66 -1.66", "O7 | 1.16 3.72 -0.54 | -0.09 0.03 0.06 | 0.04 0.00 | -1.64 -1.67", "O8 | -0.01 2.65 -2.66 | -0.01 0.07 0.04 | 0.00 0.00 | -1.67 -1.68", "Si4 | -1.23 2.69 1.99 | 0.08 -0.09 -0.19 | 0.01 0.00 | 3.31 3.32", "O9 | -1.66 4.05 1.30 | 0.01 0.00 -0.01 | 0.03 0.00 | -1.64 -1.67", "O10 | -2.44 1.98 2.77 | 0.06 0.00 -0.07 | 0.00 0.00 | -1.66 -1.67"]}, "curves_in_HSE06": {"columns": "x | Q in u½Å | the cell's energy in eV above its own minimum, of v_O–v_Si(+1) | of v_O–v_Si(0). Brackets mark a point that the curve leaves out, as one charge's electrons are changing their state there or before it, and a dash one that wasn't obtained.", "points": ["-1.46 | -4.80 | 2.561 | 8.359", "-1.03 | -3.41 | 1.375 | 6.238", "-0.66 | -2.17 | 0.585 | 4.433", "-0.31 | -1.02 | 0.135 | 2.925", "0.00 | 0.00 | 0.000 | 1.778", "0.25 | 0.82 | 0.090 | 1.032", "0.50 | 1.65 | 0.359 | 0.471", "0.75 | 2.47 | 0.779 | 0.121", "1.00 | 3.30 | (1.207) | 0.000", "1.27 | 4.19 | (1.550) | 0.146", "1.55 | 5.10 | – | 0.602", "1.84 | 6.05 | – | 1.394", "2.14 | 7.07 | – | 2.582"]}, "host_crystal": {"primitive_cell_Å": ["4.9192 0.0000 0.0000", "-2.4596 4.2602 0.0000", "0.0000 0.0000 5.4160"], "supercell_matrix": [[-2, 1, 0], [-2, -3, 0], [2, 1, 2]], "nearest_image_Å": 13, "means_over_directions_in_r²SCAN": {"optical_permittivity": 2.4, "static_permittivity": 4.5, "mean_longitudinal_optical_phonon_meV": 124}, "masses_of_one_band_and_valley_in_HSE06": {"electron": {"density_of_states": 0.49, "harmonic_mean": 0.49}, "hole": {"density_of_states": 4.2, "harmonic_mean": 3.0}}}, "notes_on_the_results": {"notes_with_values_in_HSE06_unless_they_name_another_method": ["v_O–v_Si(+1) is never the lowest charge (a negative U), by at least 0.57 eV: +2 and 0 are equal at 1.80 eV from the valence band's edge.", "A level that involves a strongly relaxed state can depend on the cell. "]}, "run_times": ["HSE06 relaxation and search for lower electronic states in our DFT code, 3 runs (142 atoms): 16 to 26 s each on one H200.", "HSE06 in our DFT code: both charges' relaxations, the points of both curves, and the searches for lower electronic states (142 atoms): 104 s on one H200.", "HSE06 relaxation of the perfect supercell, and band edges in the primitive cell, in our DFT code (144 atoms): 15 s on one H200.", "HSE06 electron–phonon couplings with the band edges in our DFT code (142 atoms): 102 s on one H200.", "DD-r²SCAN in our DFT code: both charges' relaxations, the points of both curves, and the searches for lower electronic states (142 atoms): 193 s on one H200.", "DD-r²SCAN relaxation of the perfect supercell, and band edges in the primitive cell, in our DFT code (144 atoms): 14 s on one H200.", "HISS in our DFT code: both charges' relaxations, the points of both curves, and the searches for lower electronic states (142 atoms): 181 s on one H200.", "HISS relaxation of the perfect supercell, and band edges in the primitive cell, in our DFT code (144 atoms): 24 s on one H200.", "r²SCAN in our DFT code: both charges' relaxations, the points of both curves, and the searches for lower electronic states (142 atoms): 281 s on 32 vCPUs (AMD EPYC).", "r²SCAN relaxation of the perfect supercell, and band edges in the primitive cell, in our DFT code (144 atoms): 10 s on 32 vCPUs (AMD EPYC)."]}